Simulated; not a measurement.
{"material": "amorphous Zr₀.₉Nb₀.₁O₁.₄₉N₀.₃₇ on SiGe", "family": "amorphous insulators on silicon, germanium and other cubic channels", "design": {"channel": "SiGe", "host": "Zr", "guest": "Nb", "share": 0.1, "nitrogen": 0.2}, "what": "one periodic stack of amorphous Zr₀.₉Nb₀.₁O₁.₄₉N₀.₃₇ and SiGe(001), with two interfaces", "formula": "Nb4Zr37Ge44N18O73Si44", "method": "A stack is periodic, with two abrupt interfaces on SiGe(001), and has no native oxide, interlayer, hydrogen or fixed charge. The insulator has just enough extra anions to take the electrons of the faces' cut bonds. The channel is an unstrained, ordered cell of eight atoms, and not a random alloy. The insulator was melted and quenched between the faces by the learned potential PET-MAD, with every mass set to 25 u, under restraints that keep the channel whole, its back bonds free of anions, the anions apart and the film unpolarised. Then r²SCAN relaxed it for up to about eight steps at one k-point, with the channel's inner planes held, and lined up the two sides by the potentials at their atoms. The insulator's edges are medians over 6 cells of the glass alone, which PET-MAD quenched and r²SCAN relaxed. They are from PBE0 with 1/ε∞ of exact exchange, in one snapshot of PET-MAD's zero-point and 300 K vibrations. The channel's edges are HSE06's at r²SCAN's lattice, with the valence edge raised as spin–orbit coupling raises r²SCAN's. The code is our DFT code, but for the channel's lattice and spin–orbit shift and the glass's ε∞, which are VASP's.", "check_against_measurements": {"summary": "This method failed its check, against internal photoemission from one group on 12 channels and photoemission from seven groups on silicon. Between channels, a change in the insulator's conduction edge over the channel's valence edge was 0.68 eV off (root mean square), where 0.5 was allowed and predicting no change gives 0.70. A change of insulator was 0.69 eV off for electrons, against 0.64, and 0.87 for holes, against 0.92. Without silica, both were about twice as far off as predicting no change. Against internal photoemission, the conduction edges of insulators other than silica lay 0.5 eV too low on silicon, on average, and 0.5 eV too high on germanium. Barriers for holes were 0.7 eV too high on average, and Al₂O₃'s and HfO₂'s on silicon 0.9 to 2.3 eV too high. Nine of the alloy channels weren't compared, SiGe among them. The channel's gap, which the barrier for electrons subtracts, is unchecked, as are the density, the permittivity and the bonds.", "properties": {}}, "caveats": ["The potential feels no long-range field, and it sets where the ions near the interface end up, and so the interface's dipole. Melting eight pairs again in r²SCAN moved their mean barriers by up to 0.7 eV, and the standard errors leave that out.", "A stack has a gap if r²SCAN gives it over 0.3 eV at its one k-point. The others are averaged in, and the mean is unsound if they are the majority.", "By our own rule, a cell is partly crystallised if its cations' strongest Bragg peak is over half a perfect crystal's. Glassy ones have 0.15 to 0.4 of it, and some lie between.", "The hybrid's gaps of these glasses can miss those of real films by about 2 eV either way. Silica's is 9.9 eV against a measured 8.9 (Afanas'ev and Stesmans, 2000)."], "this_stack": {"electron_barrier_ev": 0.814, "hole_barrier_ev": 2.253, "r2scan_gap_at_one_k_point_ev": 0.779}, "mean_of_all_stacks": {"electron_barrier_ev": 0.76, "hole_barrier_ev": 2.308, "percent_with_a_gap": 100.0}, "partly_crystallised": false, "strongest_bragg_peak_of_the_cations": 0.243, "mean_atom_of_the_channel_faces": {"bonds_to_insulator_anions": 1.938, "bonds_to_insulator_cations": 0.0, "bonds_along_the_face": 0.0, "share_with_under_four_bonds": 0.062}, "largest_force_left_ev_angstrom": 0.064, "quench_ps": 13.8, "structure_from_learned_potential": {"lattice_angstrom": [[11.106, 0.0, 0.0], [0.0, 11.106, 0.0], [0.0, 0.0, 30.121]], "sites_fractional": [["Si", 0.0363, 0.0273, 0.4643], ["Ge", 0.2191, 0.2258, 0.4452], ["Si", 0.9824, 0.4851, 0.4586], ["Ge", 0.268, 0.7677, 0.4607], ["Si", 0.4567, 0.9994, 0.4594], ["Ge", 0.7904, 0.275, 0.469], ["Si", 0.478, 0.5098, 0.4693], ["Ge", 0.7017, 0.7087, 0.472], ["Si", 0.1088, 0.3798, 0.4093], ["Ge", 0.3753, 0.1258, 0.4049], ["Si", 0.1163, 0.8755, 0.4171], ["Ge", 0.3835, 0.6271, 0.4136], ["Si", 0.6125, 0.3711, 0.4258], ["Ge", 0.8893, 0.13, 0.4173], ["Si", 0.6152, 0.8805, 0.4238], ["Ge", 0.862, 0.6233, 0.4185], ["Si", 0.9999, 0.246, 0.3659], ["Ge", 0.2389, 0.9924, 0.3666], ["Si", 0.9956, 0.7471, 0.3716], ["Ge", 0.2481, 0.5033, 0.369], ["Si", 0.51, 0.2559, 0.3692], ["Ge", 0.7488, 0.0006, 0.3741], ["Si", 0.5078, 0.7568, 0.3702], ["Ge", 0.736, 0.4945, 0.3724], ["Si", 0.1223, 0.125, 0.3226], ["Ge", 0.3778, 0.375, 0.3226], ["Si", 0.1223, 0.625, 0.3226], ["Ge", 0.3778, 0.875, 0.3226], ["Si", 0.6223, 0.125, 0.3226], ["Ge", 0.8778, 0.375, 0.3226], ["Si", 0.6223, 0.625, 0.3226], ["Ge", 0.8778, 0.875, 0.3226], ["Si", 0.0027, 0.0, 0.2765], ["Ge", 0.2472, 0.25, 0.2765], ["Si", 0.0027, 0.5, 0.2765], ["Ge", 0.2472, 0.75, 0.2765], ["Si", 0.5027, 0.0, 0.2765], ["Ge", 0.7472, 0.25, 0.2765], ["Si", 0.5027, 0.5, 0.2765], ["Ge", 0.7472, 0.75, 0.2765], ["Si", 0.1223, 0.375, 0.2304], ["Ge", 0.3778, 0.125, 0.2304], ["Si", 0.1223, 0.875, 0.2304], ["Ge", 0.3778, 0.625, 0.2304], ["Si", 0.6223, 0.375, 0.2304], ["Ge", 0.8778, 0.125, 0.2304], ["Si", 0.6223, 0.875, 0.2304], ["Ge", 0.8778, 0.625, 0.2304], ["Si", 0.0027, 0.25, 0.1844], ["Ge", 0.2472, 0.0, 0.1844], ["Si", 0.0027, 0.75, 0.1844], ["Ge", 0.2472, 0.5, 0.1844], ["Si", 0.5027, 0.25, 0.1844], ["Ge", 0.7472, 0.0, 0.1844], ["Si", 0.5027, 0.75, 0.1844], ["Ge", 0.7472, 0.5, 0.1844], ["Si", 0.1223, 0.125, 0.1383], ["Ge", 0.3778, 0.375, 0.1383], ["Si", 0.1223, 0.625, 0.1383], ["Ge", 0.3778, 0.875, 0.1383], ["Si", 0.6223, 0.125, 0.1383], ["Ge", 0.8778, 0.375, 0.1383], ["Si", 0.6223, 0.625, 0.1383], ["Ge", 0.8778, 0.875, 0.1383], ["Si", 0.0015, 0.0021, 0.09], ["Ge", 0.2491, 0.251, 0.0892], ["Si", 0.0067, 0.4999, 0.091], ["Ge", 0.2521, 0.7499, 0.0896], ["Si", 0.5036, 0.9971, 0.0922], ["Ge", 0.7541, 0.2456, 0.0915], ["Si", 0.503, 0.4982, 0.0923], ["Ge", 0.7584, 0.7442, 0.092], ["Si", 0.1356, 0.3927, 0.0421], ["Ge", 0.3865, 0.1238, 0.0438], ["Si", 0.1229, 0.8767, 0.0438], ["Ge", 0.3898, 0.6248, 0.0434], ["Si", 0.6287, 0.3744, 0.0487], ["Ge", 0.876, 0.1226, 0.0402], ["Si", 0.6345, 0.8758, 0.0496], ["Ge", 0.8875, 0.6211, 0.0429], ["Si", 0.0202, 0.2515, 0.0027], ["Ge", 0.2357, 0.0173, 0.9936], ["Si", 0.0242, 0.7366, 0.9974], ["Ge", 0.249, 0.5399, 0.9872], ["Si", 0.5295, 0.2385, 0.0026], ["Ge", 0.715, 0.0153, 0.9932], ["Si", 0.5485, 0.7275, 0.005], ["Ge", 0.7432, 0.5009, 0.9972], ["O", 0.4537, 0.3253, 0.97], ["O", 0.2856, 0.2498, 0.6525], ["O", 0.2651, 0.2265, 0.9023], ["O", 0.1796, 0.4412, 0.6797], ["Zr", 0.6465, 0.7437, 0.6658], ["O", 0.4414, 0.0943, 0.5], ["Zr", 0.3832, 0.0679, 0.6529], ["O", 0.4453, 0.355, 0.7418], ["N", 0.551, 0.9646, 0.6441], ["O", 0.4522, 0.0244, 0.9022], ["Zr", 0.1482, 0.8593, 0.6883], ["O", 0.023, 0.2392, 0.6091], ["O", 0.205, 0.0151, 0.6512], ["O", 0.735, 0.7305, 0.5286], ["O", 0.7657, 0.8586, 0.6987], ["O", 0.6485, 0.6381, 0.9795], ["O", 0.5869, 0.5909, 0.4934], ["O", 0.1386, 0.4076, 0.7636], ["Zr", 0.722, 0.9328, 0.8076], ["Zr", 0.7997, 0.4327, 0.6597], ["O", 0.8232, 0.5015, 0.5816], ["O", 0.9507, 0.1281, 0.7699], ["N", 0.154, 0.1173, 0.4825], ["N", 0.5311, 0.7172, 0.604], ["N", 0.7233, 0.9513, 0.936], ["O", 0.1775, 0.615, 0.8435], ["O", 0.956, 0.804, 0.9573], ["O", 0.9942, 0.287, 0.949], ["Zr", 0.0338, 0.054, 0.6188], ["N", 0.4836, 0.6838, 0.7007], ["Zr", 0.1943, 0.8317, 0.5798], ["O", 0.5259, 0.2634, 0.878], ["Zr", 0.4917, 0.3236, 0.813], ["N", 0.5813, 0.6744, 0.8815], ["O", 0.4146, 0.1307, 0.7165], ["Zr", 0.0283, 0.9686, 0.8084], ["O", 0.905, 0.4383, 0.7248], ["O", 0.2504, 0.7307, 0.5196], ["O", 0.8883, 0.8882, 0.7675], ["O", 0.3904, 0.181, 0.802], ["N", 0.5933, 0.4981, 0.7787], ["Zr", 0.0598, 0.5329, 0.7185], ["O", 0.9497, 0.9601, 0.5001], ["O", 0.8542, 0.05, 0.599], ["O", 0.0506, 0.2679, 0.8679], ["O", 0.1324, 0.9322, 0.754], ["O", 0.4072, 0.4535, 0.8514], ["Zr", 0.2005, 0.5492, 0.5346], ["N", 0.9888, 0.718, 0.693], ["Zr", 0.304, 0.1055, 0.5448], ["Zr", 0.3833, 0.6343, 0.6392], ["Zr", 0.96, 0.6808, 0.6204], ["O", 0.3599, 0.4861, 0.5], ["O", 0.5497, 0.4446, 0.5734], ["Zr", 0.7652, 0.4101, 0.7753], ["O", 0.7795, 0.2928, 0.6176], ["N", 0.8945, 0.3944, 0.4901], ["Zr", 0.2798, 0.3191, 0.7164], ["N", 0.7926, 0.2028, 0.5253], ["Zr", 0.531, 0.8457, 0.9069], ["O", 0.7416, 0.6279, 0.7139], ["Zr", 0.5524, 0.4955, 0.7102], ["Zr", 0.6631, 0.5944, 0.5729], ["Zr", 0.3335, 0.6252, 0.8728], ["Zr", 0.7528, 0.6025, 0.9015], ["Zr", 0.6278, 0.1213, 0.9032], ["O", 0.7385, 0.1222, 0.6814], ["N", 0.3551, 0.8053, 0.8881], ["Nb", 0.8615, 0.7352, 0.7337], ["O", 0.092, 0.5582, 0.4818], ["Zr", 0.6632, 0.1236, 0.6174], ["O", 0.2121, 0.6909, 0.7301], ["Zr", 0.8851, 0.9037, 0.9072], ["Zr", 0.3628, 0.762, 0.7501], ["Zr", 0.0582, 0.2614, 0.7969], ["Zr", 0.157, 0.3638, 0.6154], ["Zr", 0.3834, 0.3551, 0.911], ["O", 0.7723, 0.218, 0.8872], ["N", 0.2511, 0.756, 0.6388], ["O", 0.9921, 0.0014, 0.6825], ["O", 0.4854, 0.8144, 0.9694], ["O", 0.8624, 0.9873, 0.8433], ["O", 0.0718, 0.4238, 0.5593], ["O", 0.6832, 0.0447, 0.7584], ["O", 0.7315, 0.5176, 0.8429], ["N", 0.3581, 0.9416, 0.5774], ["O", 0.6199, 0.963, 0.8578], ["O", 0.1282, 0.6475, 0.9786], ["Nb", 0.5955, 0.6347, 0.8177], ["O", 0.783, 0.7184, 0.6176], ["O", 0.1403, 0.0162, 0.5655], ["O", 0.6526, 0.5416, 0.6473], ["N", 0.6899, 0.3629, 0.7103], ["O", 0.3731, 0.8857, 0.4725], ["O", 0.1634, 0.0825, 0.8268], ["O", 0.1811, 0.1905, 0.7446], ["O", 0.4513, 0.156, 0.5906], ["O", 0.9043, 0.3512, 0.8142], ["O", 0.2741, 0.2786, 0.5683], ["O", 0.129, 0.1538, 0.9864], ["Zr", 0.6007, 0.1983, 0.7225], ["O", 0.951, 0.6374, 0.7791], ["Zr", 0.008, 0.6614, 0.8438], ["O", 0.6534, 0.2644, 0.7877], ["Zr", 0.8067, 0.0235, 0.5364], ["N", 0.3049, 0.5188, 0.9309], ["O", 0.215, 0.0114, 0.933], ["O", 0.9413, 0.5331, 0.8826], ["O", 0.4218, 0.4543, 0.6634], ["O", 0.0365, 0.8565, 0.6185], ["Zr", 0.296, 0.0503, 0.7648], ["Nb", 0.1088, 0.167, 0.9175], ["Nb", 0.5206, 0.8945, 0.5872], ["O", 0.3324, 0.914, 0.7123], ["O", 0.8444, 0.7472, 0.8742], ["O", 0.0869, 0.6659, 0.5725], ["O", 0.6859, 0.7578, 0.7892], ["O", 0.9969, 0.0487, 0.9099], ["N", 0.7809, 0.4523, 0.9415], ["N", 0.6196, 0.1434, 0.9738], ["Zr", 0.8863, 0.3526, 0.8915], ["O", 0.2899, 0.501, 0.5959], ["O", 0.9793, 0.5111, 0.6492], ["Zr", 0.4355, 0.3417, 0.6061], ["O", 0.0585, 0.8391, 0.8526], ["Zr", 0.8965, 0.3417, 0.5608], ["N", 0.6383, 0.9963, 0.5597], ["Zr", 0.307, 0.9689, 0.8717], ["Zr", 0.8521, 0.0309, 0.7204], ["O", 0.4273, 0.6724, 0.8062], ["O", 0.5428, 0.2298, 0.6551], ["O", 0.3514, 0.913, 0.803]]}, "structure_after_r2scan": {"lattice_angstrom": [[11.106, 0.0, 0.0], [0.0, 11.106, 0.0], [0.0, 0.0, 30.121]], "sites_fractional": [["Si", 0.0357, 0.0248, 0.4647], ["Ge", 0.2165, 0.2196, 0.4442], ["Si", 0.9802, 0.4815, 0.4585], ["Ge", 0.2677, 0.7686, 0.4604], ["Si", 0.4571, 0.9963, 0.4591], ["Ge", 0.7863, 0.2761, 0.4695], ["Si", 0.4779, 0.5097, 0.4688], ["Ge", 0.7021, 0.7087, 0.4715], ["Si", 0.107, 0.376, 0.4096], ["Ge", 0.3778, 0.1241, 0.4049], ["Si", 0.1152, 0.8734, 0.4176], ["Ge", 0.3804, 0.6268, 0.414], ["Si", 0.611, 0.3688, 0.4263], ["Ge", 0.8889, 0.1318, 0.4183], ["Si", 0.6157, 0.8781, 0.4242], ["Ge", 0.8611, 0.6225, 0.419], ["Si", 0.998, 0.2448, 0.3654], ["Ge", 0.2368, 0.9917, 0.367], ["Si", 0.9943, 0.7465, 0.3713], ["Ge", 0.2467, 0.5006, 0.369], ["Si", 0.5095, 0.2555, 0.3687], ["Ge", 0.7497, 0.9996, 0.3739], ["Si", 0.5055, 0.7554, 0.3701], ["Ge", 0.7355, 0.493, 0.3724], ["Si", 0.1223, 0.125, 0.3226], ["Ge", 0.3778, 0.375, 0.3226], ["Si", 0.1223, 0.625, 0.3226], ["Ge", 0.3778, 0.875, 0.3226], ["Si", 0.6223, 0.125, 0.3226], ["Ge", 0.8778, 0.375, 0.3226], ["Si", 0.6223, 0.625, 0.3226], ["Ge", 0.8778, 0.875, 0.3226], ["Si", 0.0027, 0.0, 0.2765], ["Ge", 0.2472, 0.25, 0.2765], ["Si", 0.0027, 0.5, 0.2765], ["Ge", 0.2472, 0.75, 0.2765], ["Si", 0.5027, 0.0, 0.2765], ["Ge", 0.7472, 0.25, 0.2765], ["Si", 0.5027, 0.5, 0.2765], ["Ge", 0.7472, 0.75, 0.2765], ["Si", 0.1223, 0.375, 0.2304], ["Ge", 0.3778, 0.125, 0.2304], ["Si", 0.1223, 0.875, 0.2304], ["Ge", 0.3778, 0.625, 0.2304], ["Si", 0.6223, 0.375, 0.2304], ["Ge", 0.8778, 0.125, 0.2304], ["Si", 0.6223, 0.875, 0.2304], ["Ge", 0.8778, 0.625, 0.2304], ["Si", 0.0027, 0.25, 0.1844], ["Ge", 0.2472, 0.0, 0.1844], ["Si", 0.0027, 0.75, 0.1844], ["Ge", 0.2472, 0.5, 0.1844], ["Si", 0.5027, 0.25, 0.1844], ["Ge", 0.7472, 0.0, 0.1844], ["Si", 0.5027, 0.75, 0.1844], ["Ge", 0.7472, 0.5, 0.1844], ["Si", 0.1223, 0.125, 0.1383], ["Ge", 0.3778, 0.375, 0.1383], ["Si", 0.1223, 0.625, 0.1383], ["Ge", 0.3778, 0.875, 0.1383], ["Si", 0.6223, 0.125, 0.1383], ["Ge", 0.8778, 0.375, 0.1383], ["Si", 0.6223, 0.625, 0.1383], ["Ge", 0.8778, 0.875, 0.1383], ["Si", 0.0008, 0.0021, 0.0901], ["Ge", 0.2478, 0.2504, 0.0894], ["Si", 0.0051, 0.501, 0.0912], ["Ge", 0.2529, 0.7491, 0.0901], ["Si", 0.5017, 0.9971, 0.0924], ["Ge", 0.7535, 0.2457, 0.092], ["Si", 0.502, 0.4982, 0.0924], ["Ge", 0.7572, 0.7453, 0.0923], ["Si", 0.1325, 0.3915, 0.0423], ["Ge", 0.3842, 0.1228, 0.0437], ["Si", 0.122, 0.8745, 0.0446], ["Ge", 0.388, 0.6237, 0.0431], ["Si", 0.627, 0.373, 0.0492], ["Ge", 0.8733, 0.1214, 0.0402], ["Si", 0.632, 0.8752, 0.05], ["Ge", 0.8844, 0.6215, 0.0428], ["Si", 0.0185, 0.249, 0.004], ["Ge", 0.2315, 0.0165, 0.9956], ["Si", 0.0234, 0.7362, 0.9984], ["Ge", 0.2451, 0.5362, 0.9885], ["Si", 0.5271, 0.2378, 0.0035], ["Ge", 0.7118, 0.0143, 0.9942], ["Si", 0.5464, 0.7276, 0.0055], ["Ge", 0.7402, 0.4993, 0.9978], ["O", 0.4503, 0.3242, 0.9711], ["O", 0.285, 0.2455, 0.6526], ["O", 0.2622, 0.2242, 0.9041], ["O", 0.1724, 0.4346, 0.6788], ["Zr", 0.6453, 0.7413, 0.666], ["O", 0.4427, 0.0927, 0.4994], ["Zr", 0.3823, 0.0659, 0.6521], ["O", 0.4379, 0.354, 0.7424], ["N", 0.5492, 0.9599, 0.6442], ["O", 0.4483, 0.0204, 0.9014], ["Zr", 0.1452, 0.8571, 0.6877], ["O", 0.0215, 0.2364, 0.6097], ["O", 0.2038, 0.0129, 0.6512], ["O", 0.7364, 0.7274, 0.5284], ["O", 0.7637, 0.8568, 0.6984], ["O", 0.6454, 0.6359, 0.9809], ["O", 0.5868, 0.5908, 0.4932], ["O", 0.135, 0.403, 0.7633], ["Zr", 0.7196, 0.9317, 0.8078], ["Zr", 0.7957, 0.4301, 0.6605], ["O", 0.8216, 0.5016, 0.582], ["O", 0.9493, 0.1231, 0.7701], ["N", 0.1591, 0.1086, 0.4825], ["N", 0.5299, 0.7133, 0.6035], ["N", 0.7205, 0.9509, 0.937], ["O", 0.172, 0.6075, 0.8457], ["O", 0.9541, 0.8043, 0.9586], ["O", 0.9921, 0.2831, 0.9502], ["Zr", 0.0322, 0.0515, 0.6184], ["N", 0.4795, 0.6797, 0.7], ["Zr", 0.1921, 0.8291, 0.5796], ["O", 0.5237, 0.2617, 0.8786], ["Zr", 0.488, 0.3202, 0.8132], ["N", 0.5763, 0.6694, 0.8815], ["O", 0.4164, 0.1234, 0.7166], ["Zr", 0.0275, 0.9629, 0.8081], ["O", 0.9014, 0.4348, 0.726], ["O", 0.2459, 0.7296, 0.5191], ["O", 0.8843, 0.8862, 0.7674], ["O", 0.3892, 0.1761, 0.8023], ["N", 0.5878, 0.4941, 0.7792], ["Zr", 0.0565, 0.5291, 0.7184], ["O", 0.9498, 0.9579, 0.501], ["O", 0.8534, 0.0483, 0.5974], ["O", 0.0477, 0.2612, 0.8686], ["O", 0.1302, 0.9256, 0.7538], ["O", 0.4038, 0.4508, 0.8522], ["Zr", 0.199, 0.5474, 0.534], ["N", 0.9872, 0.7169, 0.6925], ["Zr", 0.3037, 0.101, 0.5432], ["Zr", 0.3823, 0.6314, 0.6384], ["Zr", 0.9558, 0.6783, 0.6197], ["O", 0.361, 0.4862, 0.5003], ["O", 0.5513, 0.4419, 0.5737], ["Zr", 0.7613, 0.4066, 0.7765], ["O", 0.7767, 0.2904, 0.6175], ["N", 0.8909, 0.3943, 0.4909], ["Zr", 0.2741, 0.3165, 0.7164], ["N", 0.7896, 0.2029, 0.526], ["Zr", 0.5273, 0.8429, 0.9064], ["O", 0.7389, 0.6271, 0.7149], ["Zr", 0.5476, 0.4922, 0.7104], ["Zr", 0.6618, 0.5939, 0.5719], ["Zr", 0.3299, 0.6198, 0.8735], ["Zr", 0.749, 0.5976, 0.9011], ["Zr", 0.6249, 0.119, 0.9042], ["O", 0.7356, 0.1193, 0.681], ["N", 0.3519, 0.8017, 0.8879], ["Nb", 0.8612, 0.733, 0.7336], ["O", 0.0903, 0.5533, 0.4821], ["Zr", 0.6625, 0.1231, 0.6164], ["O", 0.2077, 0.6806, 0.7308], ["Zr", 0.8815, 0.9012, 0.9081], ["Zr", 0.3568, 0.7561, 0.7496], ["Zr", 0.0547, 0.2558, 0.797], ["Zr", 0.1583, 0.3573, 0.6144], ["Zr", 0.3821, 0.3523, 0.9119], ["O", 0.7703, 0.2147, 0.8884], ["N", 0.2503, 0.7532, 0.6386], ["O", 0.9901, 0.9994, 0.682], ["O", 0.4836, 0.8115, 0.9687], ["O", 0.8622, 0.9801, 0.8437], ["O", 0.0709, 0.421, 0.5596], ["O", 0.6811, 0.0431, 0.7582], ["O", 0.7275, 0.516, 0.8421], ["N", 0.3564, 0.9404, 0.5776], ["O", 0.6206, 0.9623, 0.8588], ["O", 0.1262, 0.6458, 0.9796], ["Nb", 0.5896, 0.6323, 0.8175], ["O", 0.7789, 0.7184, 0.6172], ["O", 0.139, 0.0129, 0.5654], ["O", 0.6514, 0.5414, 0.6482], ["N", 0.6856, 0.361, 0.711], ["O", 0.3728, 0.8846, 0.4741], ["O", 0.161, 0.0771, 0.8272], ["O", 0.1803, 0.1857, 0.7453], ["O", 0.4526, 0.1535, 0.5902], ["O", 0.9009, 0.3469, 0.8153], ["O", 0.2745, 0.2732, 0.5677], ["O", 0.1272, 0.1517, 0.9881], ["Zr", 0.5981, 0.1933, 0.7223], ["O", 0.9485, 0.6362, 0.7792], ["Zr", 0.0043, 0.6573, 0.8442], ["O", 0.6497, 0.2609, 0.7883], ["Zr", 0.8043, 0.023, 0.5351], ["N", 0.3028, 0.5165, 0.9321], ["O", 0.2157, 0.0096, 0.9352], ["O", 0.9352, 0.5285, 0.8826], ["O", 0.4192, 0.4509, 0.6632], ["O", 0.0353, 0.8533, 0.6186], ["Zr", 0.2958, 0.0456, 0.7645], ["Nb", 0.1066, 0.1638, 0.9186], ["Nb", 0.5187, 0.8914, 0.5873], ["O", 0.3287, 0.9083, 0.7127], ["O", 0.8427, 0.7433, 0.876], ["O", 0.0857, 0.6626, 0.5728], ["O", 0.68, 0.7575, 0.7903], ["O", 0.9976, 0.0433, 0.9108], ["N", 0.777, 0.4499, 0.9421], ["N", 0.6163, 0.1419, 0.9747], ["Zr", 0.8851, 0.348, 0.8921], ["O", 0.2895, 0.4962, 0.5952], ["O", 0.9712, 0.5118, 0.6504], ["Zr", 0.4354, 0.3392, 0.6054], ["O", 0.0591, 0.834, 0.8522], ["Zr", 0.8945, 0.3429, 0.5609], ["N", 0.6371, 0.9923, 0.5601], ["Zr", 0.302, 0.9654, 0.8717], ["Zr", 0.8487, 0.0265, 0.7196], ["O", 0.4222, 0.6697, 0.8062], ["O", 0.5405, 0.2263, 0.655], ["O", 0.3484, 0.9099, 0.8034]]}, "definitions": "The barrier for holes is the channel's valence edge less the insulator's, and that for electrons is the insulator's conduction edge less the channel's. By our own rule, the glass's valence edge passes over one filled level for every 20 anions, which in oxides usually puts it 0.2 to 0.7 eV under the highest, and with nitrogen can put it further. Its conduction edge passes over up to as many empty levels that are spread over fewer than ten atoms.", "run_times": ["r²SCAN and HSE06 on the channel's crystal in our DFT code (8 atoms): 40 s on 16 vCPUs (AMD EPYC).", "melt, quench and vibrations of the glass with PET-MAD, 6 runs (106 atoms): 1,723 to 1,831 s each on 4 vCPUs (Intel Xeon).", "r²SCAN relaxation of the glass in our DFT code, 6 runs (106 atoms): 242 to 762 s each on 16 vCPUs (AMD EPYC, Intel Xeon).", "levels of the glass in our DFT code, once with HSE06 and twice with dielectric-dependent PBE0, 6 runs (106 atoms): 214 to 506 s each on 16 vCPUs (AMD EPYC, Intel Xeon).", "melt and quench of the insulator on the channel with PET-MAD, 10 runs (220 atoms): 772 to 1,975 s each on 16 vCPUs (AMD EPYC, Intel Xeon).", "r²SCAN relaxation of the stack in our DFT code, 10 runs (220 atoms): 155 to 666 s each on 16 vCPUs (AMD EPYC, Intel Xeon)."]}